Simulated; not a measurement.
{"formula": "HoWO4Br", "space_group": "P-1", "property": "Bader charges", "method": {"name": "r²SCAN, with Bader's analysis of the density", "program": "our DFT code", "known_error": "In our tests on ten compounds of lanthanides with 4f in the core, our DFT code's charge on the lanthanide was 0.03 to 0.08 e higher than VASP's, and no other element's differed by more."}, "notes": ["Sites are numbered by element in the order of the structure's list, and are given only where an element's atoms differ by 0.05 e or more.", "A Bader charge is not an oxidation state: in a salt it's usually smaller, and in an alloy it also counts how the atoms share the space.", "Our own script averages the atoms' charges, and gives any maximum of the density on a bond between two like atoms of a non-metal or metalloid to those atoms.", "The values leave out spin–orbit coupling.", "The remaining notes are on the crystal's structure and ground state.", "Ho is calculated as trivalent, with its 4f electrons held in the core, so their moment and levels are left out. Its PAW file is pslibrary's, regenerated with an added f projector that was set by agreement with VASP.", "The gap in r²SCAN is usually too narrow, but the 4f levels that are left out, above all Pr's and Tb's, can really lie inside a wide gap, and make the real one narrower still.", "The ground state's values with spin–orbit coupling are our DFT code's without it, plus the changes that VASP finds in r²SCAN, since our DFT code can't add it with our PAW files that hold 4f electrons in the core."], "structure": {"cell": {"a": 6.936, "b": 7.213, "c": 10.828, "alpha": 102.52, "beta": 108.31, "gamma": 95.06}, "sites": [["Ho", "2i", 0.1235, 0.336, 0.2348], ["Ho", "2i", 0.1674, 0.1014, 0.7317], ["W", "2i", 0.2244, 0.8168, 0.1329], ["W", "2i", 0.2676, 0.585, 0.6253], ["O", "2i", 0.0913, 0.0092, 0.1847], ["O", "2i", 0.149, 0.6283, 0.1981], ["O", "2i", 0.1572, 0.7791, 0.7033], ["O", "2i", 0.1519, 0.7369, 0.9566], ["O", "2i", 0.1607, 0.5018, 0.4467], ["O", "2i", 0.229, 0.3931, 0.6969], ["O", "2i", 0.4654, 0.3474, 0.3333], ["O", "2i", 0.5064, 0.1096, 0.7964], ["Br", "2i", 0.2359, 0.9887, 0.4786], ["Br", "2i", 0.3133, 0.2782, 0.0172]], "relaxed_in": "r²SCAN", "starting_structure": "a calculated one from the Materials Project"}, "values": {"mean_charges_e": {"Ho": 2.26, "W": 3.01, "O": -1.14, "Br": -0.7}, "charges_of_unlike_sites_e": {"Ho1": 2.3, "Ho2": 2.22, "O1": -1.22, "O2": -1.13, "O3": -1.21, "O4": -1.1, "O5": -1.14, "O6": -1.11, "O7": -1.1, "O8": -1.11}, "mean_basin_volumes_Å3": {"Ho": 13.6, "W": 11.1, "O": 15.9, "Br": 35.2}}, "ground_state": {"method": "r²SCAN", "program": "our DFT code", "energy_above_hull_meV_per_atom": 0, "magnetic_order_without_4f_moments": "none"}, "run_times": {"this_property": ["Our DFT code, r²SCAN single point with Bader charges (28 atoms, 84 k-points): 25 s on 16 vCPUs (AMD EPYC)."]}}